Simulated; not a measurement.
{"formula": "Pd8Zn", "space_group": "I4/mmm", "property": "electric field gradients and quadrupole couplings", "method": {"name": "r²SCAN", "program": "our DFT code", "known_error": "In our tests on 74 crystals, 83 quadrupole couplings of various elements lay typically 10% from the measured ones, and within 25% four times in five, though small ones can be far off."}, "notes": ["The gradients are for atoms at rest. Vzz is the tensor's principal value of largest size. A coupling is the size of eQVzz/h, for the isotope's tabulated quadrupole moment Q (Stone, IAEA, INDC(NDS)-0833, 2021). A site's number counts its element's sites in the structure's order."], "caution": "Some of these results are doubtful; see the notes after them.", "structure": {"cell": {"a": 8.286, "c": 3.859}, "sites": [["Pd", "8h", 0.3361, 0.3361, 0], ["Pd", "8i", 0.3307, 0, 0], ["Zn", "2a", 0, 0, 0]], "relaxed_in": "r²SCAN", "starting_structure": "a calculated one from the Open Quantum Materials Database"}, "values": {"sites": {"Pd1": {"Vzz_1e21_V_per_m2": -1.53, "asymmetry": 0.58, "isotope": "105Pd", "quadrupole_coupling_size_MHz": 24.4, "highest_NQR_line_MHz": 6.91}, "Pd2": {"Vzz_1e21_V_per_m2": -1.74, "asymmetry": 0.27, "isotope": "105Pd", "quadrupole_coupling_size_MHz": 27.7, "highest_NQR_line_MHz": 8.19}, "Zn": {"Vzz_1e21_V_per_m2": -0.19, "asymmetry": 0.0, "Vzz_axis": "along c", "isotope": "67Zn", "quadrupole_coupling_size_MHz": 0.57, "highest_NQR_line_MHz": 0.171}}}, "ground_state": {"method": "r²SCAN", "program": "our DFT code", "energy_above_hull_meV_per_atom": 0, "magnetic_order": "none"}, "notes_on_the_results": {"notes": ["At Zn, a coarser mesh of k-points changes the gradient by 7%.", "The gradient at Pd1 and Pd2 is what is left of large parts that cancel. In our repeats of gradients over 0.3 × 10²¹ V/m² that passed our other checks, our DFT code's and VASP's sizes differed by over a quarter at 3 of 36 sites of Pd and 12 of 55 of Pt.", "At Pd1 and Pd2, a coarser mesh of k-points may change the gradient by up to a quarter, or by 0.04 × 10²¹ V/m² where it is small."]}, "run_times": {"this_property": ["Our DFT code, r²SCAN single point with electric field gradients (9 atoms, 3,000 k-points): 22 s on 16 vCPUs (AMD EPYC).", "Our DFT code, r²SCAN single point with electric field gradients (9 atoms, 1,440 k-points): 40 s on 4 vCPUs (AMD EPYC).", "Together these used 8.5 vCPU-minutes."]}}